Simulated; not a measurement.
{"formula": "HfTa2Se6", "space_group": "C2/m", "property": "relaxed structure and formation energy", "method": {"name": "r²SCAN+rVV10", "program": "dft", "known_error": "On layered crystals in our tests, it missed measured formation enthalpies by 0.08 eV per atom and volumes by 1.9% on average. Its competing phases and elements may have used any of our builds. Put on one zero, their energies agreed within 0.13 meV per atom in nine of ten, but about one magnetic run in fifty ended in another state."}, "notes": ["A learned potential took the relaxation's first steps, and DFT finished it. No distortion of lower symmetry was looked for, except any that an order of spins or orbitals brings, so the crystal may be unstable against one.", "The values with spin–orbit coupling rest on a further run, with no atom moved. All the others leave it out.", "The hull is built from a list of measured and predicted phases of these elements, in the same method. Most of those were relaxed by a learned potential and then loosely by DFT, which in a few left the potential's cell as it was.", "In our tests the cohesive energies of 22 transition metals missed by 0.4 eV per atom on average, and a compound carries its elements' errors in proportion.", "The states at the Fermi level are averaged over about 0.1 eV.", "A label such as Se1 counts that element's sites, in the structure's order.", "The formation energy is relative to hcp Hf, bcc Ta and trigonal Se.", "Our list of phases has no other structure of this formula, so none was compared."], "values": {"formation_energy_eV_per_atom": -1.099, "energy_above_hull_meV_per_atom": 41, "cohesive_energy_eV_per_atom": 5.5, "band_gap_eV": 0.0, "states_at_fermi_level_per_eV_per_atom": 0.51, "unenhanced_sommerfeld_coefficient_mJ_per_K2_per_mol_of_atoms": 1.2, "density_g_per_cm3": 8.12, "volume_Å3_per_atom": 23.04, "magnetic_order": "none", "formation_energy_with_spin_orbit_eV_per_atom": -1.097, "band_gap_with_spin_orbit_eV": 0.0, "states_at_fermi_level_with_spin_orbit_per_eV_per_atom": 0.52, "dimensions_of_bonding": 2, "is_polar": false, "nearest_neighbours_Å": {"Ta–Se": 2.57, "Hf–Se": 2.64}, "neighbours": {"Hf": "6 Se (4 at 2.64 and 2 at 2.66 Å) and 2 Hf at 3.57 Å [HfSe₆ octahedron, angles 85 to 95°]", "Ta": "6 Se at 2.57 to 2.64 Å and 2 Ta at 3.39 Å [TaSe₆ octahedron, angles 84 to 98°]", "Se1": "2 Ta at 2.61 Å and 1 Hf at 2.66 Å", "Se2": "3 Ta (1 at 2.57 and 2 at 2.60 Å)", "Se3": "2 Hf at 2.64 Å and 1 Ta at 2.64 Å"}, "shortest_distances_of_other_pairs_Å": {"Hf–Ta": 3.67}, "lowest_mixture_of_other_formulas": [{"formula": "TaSe2", "space_group": "P6_3/mmc", "share_of_atoms": 0.667, "formation_energy_eV_per_atom": -0.938, "structure_is_from": "the Materials Project"}, {"formula": "HfSe2", "space_group": "P-3m1", "share_of_atoms": 0.333, "formation_energy_eV_per_atom": -1.545, "structure_is_from": "the Materials Project"}], "energy_above_that_mixture_meV_per_atom": 41}, "structure": {"cell": {"a": 13.954, "b": 3.566, "c": 8.814, "beta": 109.02}, "sites": [["Hf", "2a", 0, 0, 0], ["Ta", "4i", 0.3271, 0, 0.6555], ["Se", "4i", 0.0311, 0, 0.3143], ["Se", "4i", 0.3105, 0, 0.3565], ["Se", "4i", 0.3554, 0, 0.9669]], "relaxed_in": "r²SCAN+rVV10", "before_relaxation": {"source": "a calculated one, made by putting other elements into a structure from the Materials Project or the Crystallography Open Database and relaxing it with the learned potential PET-OMat", "space_group": "C2/m", "cell": {"a": 15.29, "b": 3.578, "c": 9.297, "beta": 114.21}, "sites": [["Hf", "2a", 0, 0, 0], ["Ta", "4i", 0.3293, 0, 0.6585], ["Se", "4i", 0.0381, 0, 0.3082], ["Se", "4i", 0.3008, 0, 0.3633], ["Se", "4i", 0.3636, 0, 0.9615]]}}, "notes_on_the_results": {"notes": ["Through its 6 Se, Hf shares edges with 2 Hf and 4 Ta. Through its 6 Se, Ta shares edges with 2 Hf and 4 Ta.", "The strongest bonds, judged by their lengths, form layers, and the shortest contact between those is Se–Se at 3.65 Å.", "No lower state came from starting with parallel or opposed spins."]}, "run_times": {"relaxation_and_ground_state": ["The learned potential PET-MAD, first guess at the structure, which DFT may not use (9 atoms): 18 s on 4 vCPUs (AMD EPYC).", "r²SCAN+rVV10 single point, 8 runs (9 atoms): from 8 s (180 k-points, light settings) to 89 s (180 k-points, spin-polarised, light settings) on 4 vCPUs, summing to 3.5 min.", "r²SCAN+rVV10 single point, 4 runs (18 atoms, spin-polarised, light settings): from 13 s (100 k-points) to 32 s (96 k-points) on 16 vCPUs (AMD EPYC), summing to 91 s.", "r²SCAN+rVV10 relaxation (9 atoms, 200 k-points, 8 steps): 5 s on one H100 GPU.", "r²SCAN+rVV10 relaxation (9 atoms, 480 k-points, 6 steps): 2.0 min on 4 vCPUs (Intel Xeon 6975P-C).", "r²SCAN+rVV10 single point with band energies (9 atoms, 225 k-points, bands at 282 k-points): 33 s on 4 vCPUs (Intel Xeon 6975P-C).", "r²SCAN+rVV10 single point with density of states (9 atoms, 108 k-points, 864-point k-mesh for the density of states): 32 s on 4 vCPUs (Intel Xeon Platinum 8488C).", "r²SCAN+rVV10+SOC single point with density of states (9 atoms, 108 k-points, 864-point k-mesh for the density of states): 46 s on 16 vCPUs (AMD EPYC).", "Together these used 64 vCPU-minutes and 5 s of an H100."]}}